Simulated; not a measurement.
{"formula": "Ag2BeSiS4", "space_group": "I-4", "property": "Seebeck coefficient against doping and temperature", "of": {"carriers": "electrons"}, "method": {"name": "Boltzmann equation at a constant relaxation time, on r²SCAN's bands with spin–orbit coupling", "program": "The DFT code and BoltzTraP2 26.3.1"}, "notes": ["BoltzTraP2 interpolated the bands from 228 k-points that symmetry leaves distinct, and misses further points near the edges by about 2 meV.", "Each mass is that of one parabolic band with as many electrons and the same conductivity or Seebeck coefficient.", "The values without an axis are for grains of all orientations side by side.", "While one sign of carrier conducts, the coefficient depends on how the relaxation time changes with energy, and not on its length. The second set of values has scattering in proportion to the density of states, which in doped crystals missed measurements by more, nearly always falling short, and sometimes had the wrong sign.", "Doping only moves the Fermi level in the static crystal's bands, which is crude at 10²¹ per cm³. Phonon drag and polarons are left out, and whether the crystal can be so doped or so heated isn't calculated.", "The remaining notes are on the crystal's structure and ground state.", "r²SCAN puts Cu's and Ag's filled d levels too high, so such a compound's gap is typically 0.6 to 1.1 eV too narrow, and can close."], "caution": "Some of these results are doubtful; see the notes after them.", "structure": {"cell": {"a": 5.63, "c": 9.646}, "sites": [["Ag", "2a", 0, 0, 0], ["Ag", "2c", 0, 0.5, 0.25], ["Be", "2b", 0, 0, 0.5], ["Si", "2d", 0, 0.5, 0.75], ["S", "8g", 0.1858, 0.25, 0.6232]], "relaxed_in": "r²SCAN", "starting_structure": "a calculated one from the Alexandria database"}, "values": {"net_doping_per_cm3": [1e+18, 1e+19, 1e+20, 1e+21], "seebeck_coefficient_microvolt_per_K": {"300 K": [-325, -146, -61, null], "600 K": [-432, -244, -116, null], "900 K": [-516, -324, -170, null]}, "seebeck_coefficient_with_scattering_by_density_of_states_microvolt_per_K": {"300 K": [-271, -100, -8, null], "600 K": [-357, -167, -33, null], "900 K": [-416, -222, -66, null]}, "seebeck_coefficient_by_axis_microvolt_per_K": {"a": {"300 K": [-324, -146, -61, null], "600 K": [-432, -245, -117, null], "900 K": [-517, -325, -173, null]}, "c": {"300 K": [-325, -147, -60, null], "600 K": [-432, -244, -113, null], "900 K": [-513, -320, -165, null]}}, "conductivity_over_relaxation_time_1e18_per_ohm_m_s": {"300 K": [0.1, 0.98, 7.8, null], "600 K": [0.091, 0.89, 7.5, null], "900 K": [0.081, 0.8, 7.0, null]}, "conductivity_over_relaxation_time_by_axis_1e18_per_ohm_m_s": {"a": {"300 K": [0.1, 0.99, 7.9, null], "600 K": [0.093, 0.91, 7.7, null], "900 K": [0.083, 0.81, 7.2, null]}, "c": {"300 K": [0.097, 0.94, 7.5, null], "600 K": [0.088, 0.86, 7.2, null], "900 K": [0.078, 0.77, 6.7, null]}}, "fermi_level_above_the_conduction_band_bottom_eV": {"300 K": [-0.03, 0.05, 0.23, null], "600 K": [-0.12, 0.01, 0.21, null], "900 K": [-0.25, -0.06, 0.17, null]}, "conductivity_mass_in_electron_masses": {"300 K": [0.28, 0.29, 0.36, null], "600 K": [0.31, 0.32, 0.38, null], "900 K": [0.35, 0.35, 0.4, null]}, "seebeck_mass_in_electron_masses": {"300 K": [0.27, 0.27, 0.45, null], "600 K": [0.31, 0.32, 0.46, null], "900 K": [0.4, 0.41, 0.53, null]}, "highest_power_factor_over_relaxation_time_1e10_W_per_m_K2_s": {"300 K": 4.1, "600 K": 19, "900 K": 43}, "doping_at_that_power_factor_per_cm3": {"300 K": 6e+20, "600 K": 7e+20, "900 K": 9e+20}, "seebeck_coefficient_at_that_power_factor_microvolt_per_K": {"300 K": -34, "600 K": -71, "900 K": -100}, "with_a_coefficient_of_at_least_100_microvolt_per_K": {"highest_power_factor_over_relaxation_time_1e10_W_per_m_K2_s": {"300 K": 2.1, "600 K": 11}, "doping_at_that_power_factor_per_cm3": {"300 K": 1e+19, "600 K": 2e+20}, "seebeck_coefficient_at_that_power_factor_microvolt_per_K": {"300 K": -122, "600 K": -101}}, "gap_of_these_bands_eV": 2.68}, "ground_state": {"method": "r²SCAN", "program": "dft", "energy_above_hull_meV_per_atom": 0, "magnetic_order": "none"}, "notes_on_the_results": {"notes": ["The bands have a gap of 2.68 eV, against a gap of 2.70 eV without spin–orbit coupling.", "Within 0.3 eV of their bottom, the conduction bands have minima at Γ (one valley) and at Γ (one valley, 0.18 eV higher).", "A null Seebeck coefficient at one doping is where the Fermi level would lie over 0.5 eV beyond the gap, which wasn't calculated.", "The highest power factor is sought among the dopings of 10¹⁷ to 10²¹ per cm³ that give the coefficient the carriers' own sign, and leave the Fermi level within 0.5 eV of the gap. At 300, 600 and 900 K it is still rising at one of those limits. At 300 and 600 K its coefficient is under 100 μV/K in size, so the carriers' own conduction of heat would leave a poor thermoelectric."], "on_the_method": {"known_error": "In our only tests with gaps over 1 eV in r²SCAN, on three oxides and TiCoSb, whose gaps reach 2.2 eV, it fell short of all 14 measured coefficients, typically by a third."}}, "run_times": {"this_property": ["r²SCAN+SOC single point with band energies, 3 runs (8 atoms, 4×4×4 k-mesh): from 10 s (bands at 37 k-points) to 29 s (bands at 192 k-points) on 16 vCPUs (AMD EPYC), summing to 51 s.", "BoltzTraP2, band interpolation and Boltzmann transport (8 atoms, 14 bands, 228 irreducible k-points): 6 s on 4 vCPUs (AMD EPYC).", "BoltzTraP2, band interpolation and search for valleys (8 atoms, 14 bands, 228 irreducible k-points): 4 s on 4 vCPUs (AMD EPYC).", "Together these used 14 vCPU-minutes."]}}